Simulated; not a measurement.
{"formula": "NbSe3", "space_group": "P2_1/m", "property": "the elastic constants, and the bulk, shear and Young's moduli", "method": {"name": "small strains, starting from the crystal as relaxed in LDA", "program": "our DFT code", "run_in": "LDA", "as_run": ["Our DFT code strained the relaxed crystal, in LDA."], "by_quantity": ["bulk modulus: LDA, Hill's mean"], "in_general": "The cell is strained slightly along each independent direction, its atoms are relaxed, and the elastic constants are read from the stresses, in the ground state's own method and magnetic order. The moduli are Hill's means for a dense polycrystal at 0 K. They say how a perfect crystal gives at first, and nothing of when it yields or breaks. Our DFT code, VASP or ABINIT gives the forces and stresses, and our own scripts fit the constants to them. Outside our DFT code they also relax the atoms, and they correct VASP's stress for its cutoff."}, "notes": ["Our DFT code strained the relaxed crystal, in LDA."], "caution": "Some of these results are doubtful; see the notes after them.", "structure": {"cell": {"a": 9.874, "b": 3.431, "c": 15.258, "beta": 108.33}, "sites": [["Nb", "2e", 0.0398, 0.25, 0.3821], ["Nb", "2e", 0.329, 0.25, 0.0366], ["Nb", "2e", 0.3879, 0.25, 0.7086], ["Se", "2e", 0.1245, 0.25, 0.5683], ["Se", "2e", 0.402, 0.25, 0.2232], ["Se", "2e", 0.4622, 0.25, 0.9053], ["Se", "2e", 0.576, 0.25, 0.4114], ["Se", "2e", 0.7471, 0.25, 0.5825], ["Se", "2e", 0.7822, 0.25, 0.2505], ["Se", "2e", 0.8333, 0.25, 0.0802], ["Se", "2e", 0.8436, 0.25, 0.9245], ["Se", "2e", 0.9334, 0.25, 0.7399]], "relaxed_in": "LDA", "starting_structure": "a measured one from the Crystallography Open Database"}, "values": {"bulk_modulus_in_GPa": 51, "shear_modulus_in_GPa": 27, "Young's_modulus_in_GPa": 69}, "notes_on_the_results": {"notes": ["Elastic constants in GPa (atoms relaxed under strains of about 2%, x along a and y in the plane of a and b): C₁₁ = 60.8, C₁₂ = 21.5, C₁₃ = 34.0, C₂₂ = 158, C₂₃ = 28.6, C₃₃ = 115, C₄₄ = 35.8, C₅₅ = 26.3, C₆₆ = 17.6, C₁₅ = 3.2, C₂₅ = 5.1, C₃₅ = 22.4, C₄₆ = 14.0.", "A polycrystal, by Hill's mean: bulk modulus 51.0 GPa, shear modulus 26.9 GPa, Young's modulus 68.7 GPa, Poisson's ratio 0.28. The crystal is so anisotropic that the mean is only a rough guide, since Reuss's and Voigt's bounds put the shear modulus between 21.3 and 32.6 GPa.", "A strain moves atoms by up to 0.13 Å, so a constant may depend on the strain's size."]}, "run_times": {"this_calculation": ["Our DFT code, LDA relaxation in a fixed cell for the elastic constants, 19 runs (24 atoms, 360 k-points): from 2.7 min (5 steps) to 28 min (8 steps) on 16 vCPUs, summing to 3.6 h.", "Our DFT code, LDA single point for the elastic constants (24 atoms, 360 k-points): 33 s on 16 vCPUs (AMD EPYC).", "Together these used 57 vCPU-hours."]}}